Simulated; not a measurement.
{"formula": "Ag2NiCl4", "space_group": "Cmmm", "property": "refractive index and optical absorption", "method": {"name": "r²SCAN+U by independent particles, moved to HSE06's gap, without excitons, local fields, phonons or spin–orbit coupling", "program": "dft", "known_error": "We have no test on magnets, and in our tests on 54 other crystals with direct gaps over 1.2 eV, it missed the refractive index measured below the gap by 3% on average."}, "notes": ["In a magnet one shift for all transitions is crude, and those within an ion's own shell, which colour many such crystals, are missing.", "The onsets share the error of HSE06's gap. In our tests on 44 magnetic insulators of 3d metals, HSE06 missed the measured gap, mostly an edge of absorption, by 0.7 eV on average, and was usually too wide.", "The remaining notes are on the crystal's structure and ground state.", "In our tests on five chlorides and bromides, the gap in r²SCAN with a U was up to 1.5 eV too narrow.", "r²SCAN+U can choose the wrong magnetic order, or give one to a crystal that really has none."], "structure": {"cell": {"a": 8.228, "b": 10.869, "c": 3.599}, "sites": [["Ag", "4e", 0.25, 0.25, 0], ["Ni", "2c", 0.5, 0, 0.5], ["Cl", "4g", 0.2981, 0, 0], ["Cl", "4j", 0, 0.2761, 0.5]], "relaxed_in": "r²SCAN+U (U = 2.4 eV on Ni)", "starting_structure": "a calculated one, made by putting other elements into a structure from the Materials Project or the Crystallography Open Database and relaxing it with the learned potential PET-OMat"}, "values": {"refractive_index_at_long_wavelengths": 1.9, "electronic_permittivity": 3.62, "refractive_index_at_589_nm": 1.94, "refractive_index_at_589_nm_by_polarisation": {"along a": 1.95, "along b": 1.94, "along c": 1.94}, "birefringence_at_long_wavelengths": 0.014, "birefringence_at_589_nm": 0.016, "abbe_number": 30, "onset_of_direct_absorption_at_1_per_μm_eV": 4.48, "onset_above_band_gap_eV": 1.54, "onset_of_direct_absorption_at_10_per_μm_eV": 5.07, "direct_absorption_at_589_nm_per_μm": 0, "efficiency_of_an_ideal_solar_cell_0.5_μm_thick_by_direct_absorption_percent": 0.6}, "ground_state": {"method": "r²SCAN+U", "program": "dft", "energy_above_hull_meV_per_atom": 22, "magnetic_order": "antiferromagnetic"}, "notes_on_the_results": {"notes": ["Every transition is moved up by 1.22 eV, which makes the least direct gap 3.04 eV, as in HSE06. The band gap in HSE06 is 2.94 eV, and without phonons nothing is absorbed between the two.", "The transition across r²SCAN+U's least direct gap is forbidden or nearly so: its Kane energy 2|p|²/m is under 0.01 eV. The first transition at that point whose mean Kane energy is 1 eV or more lies 2.92 eV higher.", "Direct absorption that is under 1 per μm, but can still matter in a thick piece, begins at the least direct gap of 3.04 eV.", "Some polarisation reaches 1 per μm at 4.30 eV, and at 4.57 eV all of them do, a spread of 0.27 eV. By axis, it is first reached at 4.57 eV along a, 4.30 eV along b and 4.46 eV along c. In between, the strongest absorption falls back to 1.1 per μm, at 4.44 eV.", "Up to 10 eV, the mean ε₂, smoothed by 0.1 eV, has a peak of 3.7 at 6.0 eV.", "Sunlight (AM1.5G) offers 2.2 mA/cm² above the band gap of 2.94 eV, of which a film 500 nm thick on a mirror, with no reflection at its front, absorbs 0.2 by direct transitions. With only the radiative loss of a perfect absorber with that gap, a film's efficiency would be 0.6%."]}, "run_times": {"this_property": ["HSE06 single point with band energies (14 atoms, 30 k-points, bands at 10 k-points, spin-polarised): 54 s on 16 vCPUs (Intel Xeon).", "r²SCAN+U single point with independent-particle optics (14 atoms, 128 k-points, 64-point k-mesh for the optics, 154 bands, k·p interpolation between the k-points, spin-polarised): 75 s on 16 vCPUs (Intel Xeon).", "r²SCAN+U single point with independent-particle optics (14 atoms, 128 k-points, 1 k-point for the optics, 34 empty bands, spin-polarised): 15 s on 16 vCPUs (AMD EPYC).", "Together these used 38 vCPU-minutes."]}}